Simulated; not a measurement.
{"film": "borosilicate glass with four B to 15 Si", "guest": "Li", "method": "Plane-wave PAW DFT in our DFT code, at Γ, in fixed periodic cells with one added atom of the guest. Many starts were proposed by a learned potential, and r²SCAN found every structure here, with a cutoff of 330 eV, coarse grids and a held total spin. Energies are single points at those structures, with a free spin and the program's search for lower electronic states, in r²SCAN, r²SCAN+rVV10 and PBEsol at 570 eV, and in HSE06 and DD-PBE0 at 510 eV. (The cutoffs are smooth, and the program's warnings quote their upper ends, 10% higher.) Another method may prefer another site, spin or path than r²SCAN's. DD-PBE0 is PBE0 with 1/ε∞ of exact exchange, here 0.47. A full shell with a wide gap was tested for a magnetic state only in r²SCAN. There is no spin–orbit coupling, and no thermal or zero-point term. A cell's highest filled and lowest empty Kohn–Sham levels are given where they lie at the guest, shifted for its images, which can put them outside the gap.", "cells": "The film is modelled by 5 periodic cells, with no surface, which were chosen from 12 for a low energy and a wide gap. Each was built from chosen groups, with no dangling bond, by Wooten, Winer and Weaire's bond switching on our own rough springs, at a chosen 2.12 g/cm³, so its chemistry is assumed, and a deposited film has more defects. The learned potential PET-MAD-S 1.6 then relaxed each, with or without a brief anneal, and kept whichever of 40 or more local disturbances lowered it, and r²SCAN+rVV10 relaxed it to zero stress. This record uses 2 of them.", "check_against_measurements": "We found no measured energy of solution or charge level to check these against. Ten ions' bonds in silica, two silicate glasses and As₂Se₃ were a mean of 3.7% from those in X-ray absorption, and mostly too long, which missed our mark of 3%. The measured ions have compensating charges nearby, which these lack, and six are in a glass of another composition.", "known_errors": "Cells scatter by a median 0.14 eV, and in 10 trials another seed's first search moved the stablest energy by a mean of 0.15 eV (each about 6% of a typical one), and at worst by 0.65 eV. In cells four times as large, 9 energies at charge +1 moved by a mean of 0.02 eV (about 1%), 16 at +2 by 0.10 eV (2%), and 10 at higher charges by 0.25 eV (5%), and at worst by 0.53 eV. About a tenth of charged sites have a potential that is centred away from the guest, and can be further off. VASP's r²SCAN, at the same structures, differed from 21 energies of solution by a mean of 0.04 eV (1.5%). A search twice as hard found a site over 0.1 eV lower for 16 of 81 charges, and ended that much higher for 3. Real films have rarer and deeper sites, and other defects, than a few small cells do, and their density may differ.", "film_alone": {"atoms_in_a_cell": {"Si": 30, "B": 8, "O": 72}, "density_g_per_cm3": 2.11, "r²SCAN_permittivity_at_Γ_as_a_median_of_three_cells": {"static": 3.62, "optical": 2.11}, "gap_at_Γ_eV": {"r²SCAN": 6.36, "r²SCAN+rVV10": 6.22, "PBEsol": 5.68, "HSE06": 7.48, "DD-PBE0": 10.54}}, "definitions": "An energy of solution is that of moving one atom from its own crystal (bcc Li, relaxed in each semilocal method on a dense mesh), or from the vacuum, to the lowest site found in a cell. Any electrons go to or from the middle of that method's gap. A real contact sets another Fermi level, and each eV higher adds the charge × 1 eV, so a negative energy needn't mean that the metal dissolves. A charge is the whole cell's, and needn't be the guest's oxidation state. Its images are corrected by Kumagai and Oba's scheme. Charges from 0 to +1 were tried. A learned potential relaxed over 100 starts in a cell, in its voids and its bonds, and at each charge r²SCAN relaxed the lowest few and some others. The guest replaces no atom, so a slow reaction with the film could end lower. A charge has values only if r²SCAN leaves no loose electron, hole or spin in the film in at least half of the cells, though the film's own bonds may take up or give a pair of electrons. A level under 0 or over the gap lies in a band. Two of the film's atoms count as bonded up to 0.33 Å over their covalent radii's sum, unless both are Si, Ge, B or P and they share two or more N, O or C neighbours. A bond is listed as broken or made only if their distance also changes by over 0.5 Å, and a metal's contacts with metals, Si or Ge aren't listed.", "stablest_charge_at_mid-gap": {"r²SCAN": "+1", "r²SCAN+rVV10": "+1", "PBEsol": "+1", "HSE06": "+1", "DD-PBE0": "+1"}, "its_mean_energy_of_solution_eV": {"from_its_crystal": {"r²SCAN": -1.66, "r²SCAN+rVV10": -1.75, "PBEsol": -1.56}, "from_the_free_atom": {"r²SCAN": -3.23, "r²SCAN+rVV10": -3.37, "PBEsol": -3.23, "HSE06": -3.47, "DD-PBE0": -3.9}}, "references'_moments_μB": {"the_free_atom": 1.0}, "mean_charge_levels_over_the_valence_edge_eV": {"r²SCAN": {"+1/0": 5.35}, "r²SCAN+rVV10": {"+1/0": 5.32}, "PBEsol": {"+1/0": 4.88}, "HSE06": {"+1/0": 6.36}, "DD-PBE0": {"+1/0": 8.45}}, "methods_agree_on": {"the_stablest_charge": true, "the_sign_from_its_crystal": true, "the_sign_from_the_free_atom": true}, "by_charge": {"0": {"mean_from_its_crystal_eV": {"r²SCAN": 0.51, "r²SCAN+rVV10": 0.45, "PBEsol": 0.48}, "mean_from_the_free_atom_eV": {"r²SCAN": -1.07, "r²SCAN+rVV10": -1.17, "PBEsol": -1.19, "HSE06": -0.86, "DD-PBE0": -0.72}, "r²SCAN_lowest_sites": {"cell 1": {"from_its_crystal_eV": 0.59, "film's_bonds_changed": {"broken": {"Si–O": 1}, "made": {"B–O": 1}}, "neighbours_Å": "O 1.89, O 2.00, O 2.08, O 2.12", "guest's_Bader_charge_e": 0.92, "cell's_moment_μB": 1.0, "guest's_Hirshfeld_moment_μB": 0.01, "highest_filled_level": {"over_the_film's_valence_edge_eV": 1.93, "share_on_the_guest": 0.0}, "lowest_empty_level": {"over_the_film's_valence_edge_eV": 4.66, "share_on_the_guest": 0.01}, "atoms_within_3.6_Å_of_the_guest_xyz": "O -1.69 -0.59 0.60; O -1.20 0.35 -1.56; O 1.76 -0.34 1.06; O 1.07 -1.56 -0.95; B -2.28 -0.35 -0.77; Si 2.33 -1.57 0.10; B -0.78 0.01 -2.82; Si -2.12 -1.72 1.69; O -2.58 -1.65 -1.31; Si 0.68 -2.22 -2.39; O -0.39 -1.27 -3.10; O -3.42 0.53 -0.68; Si 2.80 0.32 2.14"}, "cell 2": {"from_its_crystal_eV": 0.44, "film's_bonds_changed": "none", "neighbours_Å": "O 1.91, O 1.93, O 2.12, O 2.44", "guest's_Bader_charge_e": 0.92, "cell's_moment_μB": 1.0, "guest's_Hirshfeld_moment_μB": 0.01, "atoms_within_3.6_Å_of_the_guest_xyz": "O 0.51 -1.37 1.23; O -1.89 -0.07 0.41; O 1.68 1.29 -0.16; O 0.79 0.78 2.18; B 0.35 -0.56 2.42; B -2.06 -0.10 1.87; Si 1.95 1.59 1.46; B -2.90 0.14 -0.49; Si 0.71 -2.94 0.88; O -0.04 -3.14 -0.53; O -2.65 -0.10 -1.81; Si 1.96 2.28 -1.44; O -2.16 1.17 2.42; O 1.39 1.58 -2.79"}}}, "+1": {"mean_from_its_crystal_eV": {"r²SCAN": -1.66, "r²SCAN+rVV10": -1.75, "PBEsol": -1.56}, "mean_from_the_free_atom_eV": {"r²SCAN": -3.23, "r²SCAN+rVV10": -3.37, "PBEsol": -3.23, "HSE06": -3.47, "DD-PBE0": -3.9}, "r²SCAN_lowest_sites": {"cell 1": {"from_its_crystal_eV": -1.63, "charge_correction_in_that_eV": 0.45, "film's_bonds_changed": "none", "neighbours_Å": "O 1.94, O 1.95, O 1.98, O 2.08", "guest's_Bader_charge_e": 0.91, "cell's_moment_μB": 0, "atoms_within_3.6_Å_of_the_guest_xyz": "O -0.57 0.40 -1.81; O 1.50 -0.73 1.01; O -1.88 0.63 0.08; O 0.61 1.61 1.16; B -1.81 0.74 -1.29; Si 1.87 0.72 1.73; O 0.92 -2.92 -0.30; Si 1.82 -2.35 0.92; Si -2.37 1.59 1.34; B 0.00 2.79 1.57; Si 0.07 1.13 -3.17; O -1.35 2.87 1.40; O -2.20 0.75 2.70"}, "cell 2": {"from_its_crystal_eV": -1.69, "charge_correction_in_that_eV": 0.45, "film's_bonds_changed": "none", "neighbours_Å": "O 1.93, O 2.00, O 2.14, O 2.52", "guest's_Bader_charge_e": 0.93, "cell's_moment_μB": 0, "atoms_within_3.6_Å_of_the_guest_xyz": "O -1.50 0.84 0.87; O 1.02 -0.35 1.68; O 0.69 -2.02 -0.11; O -1.96 0.80 -1.37; B -2.40 1.12 -0.13; Si 1.43 -1.92 1.34; B -1.72 0.85 2.26; O -2.28 -1.93 0.84; B 1.61 0.39 2.71; Si 0.09 -3.18 -1.10; O 1.90 1.69 2.49; B -2.47 -2.55 -0.36"}}}}, "doubts": ["Some of these results are doubtful; see the notes after them."], "notes_on_the_results": {"doubts": ["At charge 0 in cell 2, in r²SCAN, r²SCAN+rVV10, PBEsol and HSE06, an electron lies in the film, away from the guest.", "At charge 0 in cell 2, in DD-PBE0, much of the spin lies in the film, away from the guest."]}, "run_times": ["the guest's starting places, by geometry alone, 2 runs: 12 to 13 s each on 4 vCPUs (AMD EPYC).", "relaxations with a learned potential, and not DFT, 8 runs (111 atoms): 4 to 31 s each on one shared H100.", "relaxations at each charge, in r²SCAN at the searches' cutoff, in our DFT code, 2 runs (111 atoms): 1,089 to 1,562 s each on 8 vCPUs (AMD EPYC).", "single points in r²SCAN, then r²SCAN+rVV10, then PBEsol, with the search for lower states, in our DFT code, 6 runs (110 to 111 atoms): 58 to 359 s each on 8 vCPUs (AMD EPYC).", "single points in HSE06, then DD-PBE0, with the search for lower states, in our DFT code, 6 runs (110 to 111 atoms): 13 to 27 s each on one H200.", "relaxations of the film with the guest taken out, in r²SCAN at the searches' cutoff, in our DFT code, 2 runs (110 atoms): 238 to 596 s each on 4 vCPUs (AMD EPYC).", "the free atom in r²SCAN, in our DFT code (1 atoms): 29 s on 8 vCPUs (AMD EPYC).", "the free atom in r²SCAN+rVV10, in our DFT code (1 atoms): 35 s on 8 vCPUs (AMD EPYC).", "the free atom in PBEsol, in our DFT code (1 atoms): 17 s on 8 vCPUs (AMD EPYC).", "the free atom in HSE06, in our DFT code (1 atoms): 22 s on 8 vCPUs (AMD EPYC).", "the free atom in DD-PBE0, in our DFT code (1 atoms): 25 s on 8 vCPUs (AMD EPYC).", "the guest's own crystal, relaxed in r²SCAN, in our DFT code (1 atoms): 8 s on 8 vCPUs (AMD EPYC).", "the guest's own crystal, relaxed in r²SCAN+rVV10, in our DFT code (1 atoms): 10 s on 8 vCPUs (AMD EPYC).", "the guest's own crystal, relaxed in PBEsol, in our DFT code (1 atoms): 7 s on 8 vCPUs (AMD EPYC)."]}